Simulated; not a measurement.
{"series": "Core levels of compounds of P, as free molecules", "what_changes": "the ligands", "about": "These values are gathered from the members' own records, and the series may have further members that aren't given here. A pair of members is compared in the methods that have both. The methods disagree on it if two put it in opposite orders, each by more than any stated margin, and it's otherwise too close to tell if one is within that margin. Signs are counted likewise. A percentage is null where the mean size is within the margin. Agreement between methods doesn't show that they're right.", "quantities": [{"quantity": "P 2p3/2 binding energy from the vacuum level, in eV", "methods_and_checks": ["Plane-wave PAW DFT in VASP 6.6.1, as the difference of total energies with and without a core hole, corrected on a surface for the hole's periodic images. Each functional takes the same structure, which r²SCAN+rVV10 in our DFT code relaxed, mostly from a learned potential's proposal. Each element's binding energies are tied to one measured line, so the functionals' agreement on their size shows little, and it's their changes between members that test them. The runs have a frozen core, and on our test molecules r²SCAN's 2p shifts of Al, Si, P and S were on average 6 to 7% larger than all-electron PySCF's, by up to 0.6 eV, and some metals' were off by as large a share or more. A small shift whose initial- and final-state parts nearly cancel can be off by a larger one. A member with unlike atoms of an element gives the sort that its note names. Unless the quantity names an element, that atom can be of another element from one member to the next, as the one that binds comes first. Outside metals each face has its own zero, its vacuum level, so a change of binding energy between faces includes that of their potentials, and spectra wouldn't show it as it stands. Members can differ in their site and coverage, and their own records have the known errors."], "members": [{"member": "PH3", "note": "2p3/2 of P bonded to 3 H", "r²SCAN": 137.04, "HSE06": 137.04, "RPBE": 137.04, "PBEsol": 137.04}, {"member": "PF3", "note": "2p3/2 of P bonded to 3 F", "r²SCAN": 141.84, "HSE06": 142.02, "RPBE": 141.53, "PBEsol": 141.62}, {"member": "PCl3", "note": "2p3/2 of P bonded to 3 Cl", "r²SCAN": 139.86, "HSE06": 139.99, "RPBE": 139.63, "PBEsol": 139.73}, {"member": "POCl3", "note": "2p3/2 of P bonded to O and 3 Cl", "r²SCAN": 141.01, "HSE06": 141.15, "RPBE": 140.67, "PBEsol": 140.72}, {"member": "PF5", "note": "2p3/2 of P bonded to 5 F", "r²SCAN": 144.5, "HSE06": 144.67, "RPBE": 144.0, "PBEsol": 144.01}, {"member": "PMe3", "note": "2p3/2 of P bonded to 3 C", "r²SCAN": 135.84, "HSE06": 135.87, "RPBE": 135.82, "PBEsol": 135.91}, {"member": "PH2(tBu)", "note": "2p3/2 of P bonded to 2 H and C", "r²SCAN": 135.99, "HSE06": 136.02, "RPBE": 135.98, "PBEsol": 136.02}, {"member": "P(OMe)3", "note": "2p3/2 of P bonded to 3 O", "r²SCAN": 138.21, "HSE06": 138.35, "RPBE": 138.02, "PBEsol": 138.11}, {"member": "PEt3", "note": "2p3/2 of P bonded to 3 C", "r²SCAN": 135.33, "HSE06": 135.38, "RPBE": 135.3, "PBEsol": 135.4}, {"member": "P(OEt)3", "note": "2p3/2 of P bonded to 3 O", "r²SCAN": 137.93, "HSE06": 138.07, "RPBE": 137.73, "PBEsol": 137.82}, {"member": "P(NMe2)3", "note": "2p3/2 of P bonded to 3 N", "r²SCAN": 136.37, "HSE06": 136.49, "RPBE": 136.26, "PBEsol": 136.33}], "agreement": {"margin": 0.1, "all methods": {"on_each_member's_sign": {"agree": 11, "disagree": 0}, "on_each_pair's_order": {"agree": 55, "disagree": 0}}, "HSE06 against r²SCAN": {"on_each_member's_sign": {"agree": 11, "disagree": 0}, "on_each_pair's_order": {"agree": 55, "disagree": 0}, "mean_difference": 0.103, "mean_absolute_difference_as_percent_of_the_mean_size": 0.1, "mean_absolute_difference_in_changes_between_members_as_percent_of_their_mean_size": 2.1}, "RPBE against r²SCAN": {"on_each_member's_sign": {"agree": 11, "disagree": 0}, "on_each_pair's_order": {"agree": 55, "disagree": 0}, "mean_difference": -0.176, "mean_absolute_difference_as_percent_of_the_mean_size": 0.1, "mean_absolute_difference_in_changes_between_members_as_percent_of_their_mean_size": 5.6}, "PBEsol against r²SCAN": {"on_each_member's_sign": {"agree": 11, "disagree": 0}, "on_each_pair's_order": {"agree": 55, "disagree": 0}, "mean_difference": -0.11, "mean_absolute_difference_as_percent_of_the_mean_size": 0.1, "mean_absolute_difference_in_changes_between_members_as_percent_of_their_mean_size": 5.7}}}, {"quantity": "F 1s binding energy from the vacuum level, in eV", "methods_and_checks": ["Plane-wave PAW DFT in VASP 6.6.1, as the difference of total energies with and without a core hole, corrected on a surface for the hole's periodic images. Each functional takes the same structure, which r²SCAN+rVV10 in our DFT code relaxed, mostly from a learned potential's proposal. Each element's binding energies are tied to one measured line, so the functionals' agreement on their size shows little, and it's their changes between members that test them. The runs have a frozen core, and on our test molecules r²SCAN's 2p shifts of Al, Si, P and S were on average 6 to 7% larger than all-electron PySCF's, by up to 0.6 eV, and some metals' were off by as large a share or more. A small shift whose initial- and final-state parts nearly cancel can be off by a larger one. A member with unlike atoms of an element gives the sort that its note names. Unless the quantity names an element, that atom can be of another element from one member to the next, as the one that binds comes first. Outside metals each face has its own zero, its vacuum level, so a change of binding energy between faces includes that of their potentials, and spectra wouldn't show it as it stands. Members can differ in their site and coverage, and their own records have the known errors."], "members": [{"member": "PF3", "note": "1s of F bonded to P", "r²SCAN": 694.11, "HSE06": 694.04, "RPBE": 693.9, "PBEsol": 694.07}, {"member": "PF5", "note": "1s of F bonded to P; the mean of 2 at 694.15 and 3 at 695.28 in r²SCAN", "r²SCAN": 694.83, "HSE06": 694.82, "RPBE": 694.56, "PBEsol": 694.75}], "agreement": {"margin": 0.1, "all methods": {"on_each_member's_sign": {"agree": 2, "disagree": 0}, "on_each_pair's_order": {"agree": 1, "disagree": 0}}, "HSE06 against r²SCAN": {"on_each_member's_sign": {"agree": 2, "disagree": 0}, "on_each_pair's_order": {"agree": 1, "disagree": 0}, "mean_difference": -0.04, "mean_absolute_difference_as_percent_of_the_mean_size": 0.0, "mean_absolute_difference_in_changes_between_members_as_percent_of_their_mean_size": 8.3}, "RPBE against r²SCAN": {"on_each_member's_sign": {"agree": 2, "disagree": 0}, "on_each_pair's_order": {"agree": 1, "disagree": 0}, "mean_difference": -0.24, "mean_absolute_difference_as_percent_of_the_mean_size": 0.0, "mean_absolute_difference_in_changes_between_members_as_percent_of_their_mean_size": 8.3}, "PBEsol against r²SCAN": {"on_each_member's_sign": {"agree": 2, "disagree": 0}, "on_each_pair's_order": {"agree": 1, "disagree": 0}, "mean_difference": -0.06, "mean_absolute_difference_as_percent_of_the_mean_size": 0.0, "mean_absolute_difference_in_changes_between_members_as_percent_of_their_mean_size": 5.6}}}, {"quantity": "Cl 2p3/2 binding energy from the vacuum level, in eV", "methods_and_checks": ["Plane-wave PAW DFT in VASP 6.6.1, as the difference of total energies with and without a core hole, corrected on a surface for the hole's periodic images. Each functional takes the same structure, which r²SCAN+rVV10 in our DFT code relaxed, mostly from a learned potential's proposal. Each element's binding energies are tied to one measured line, so the functionals' agreement on their size shows little, and it's their changes between members that test them. The runs have a frozen core, and on our test molecules r²SCAN's 2p shifts of Al, Si, P and S were on average 6 to 7% larger than all-electron PySCF's, by up to 0.6 eV, and some metals' were off by as large a share or more. A small shift whose initial- and final-state parts nearly cancel can be off by a larger one. A member with unlike atoms of an element gives the sort that its note names. Unless the quantity names an element, that atom can be of another element from one member to the next, as the one that binds comes first. Outside metals each face has its own zero, its vacuum level, so a change of binding energy between faces includes that of their potentials, and spectra wouldn't show it as it stands. Members can differ in their site and coverage, and their own records have the known errors."], "members": [{"member": "PCl3", "note": "2p3/2 of Cl bonded to P", "r²SCAN": 206.39, "HSE06": 206.4, "RPBE": 206.29, "PBEsol": 206.38}, {"member": "POCl3", "note": "2p3/2 of Cl bonded to P", "r²SCAN": 207.22, "HSE06": 207.25, "RPBE": 207.08, "PBEsol": 207.17}], "agreement": {"margin": 0.1, "all methods": {"on_each_member's_sign": {"agree": 2, "disagree": 0}, "on_each_pair's_order": {"agree": 1, "disagree": 0}}, "HSE06 against r²SCAN": {"on_each_member's_sign": {"agree": 2, "disagree": 0}, "on_each_pair's_order": {"agree": 1, "disagree": 0}, "mean_difference": 0.02, "mean_absolute_difference_as_percent_of_the_mean_size": 0.0, "mean_absolute_difference_in_changes_between_members_as_percent_of_their_mean_size": 2.4}, "RPBE against r²SCAN": {"on_each_member's_sign": {"agree": 2, "disagree": 0}, "on_each_pair's_order": {"agree": 1, "disagree": 0}, "mean_difference": -0.12, "mean_absolute_difference_as_percent_of_the_mean_size": 0.1, "mean_absolute_difference_in_changes_between_members_as_percent_of_their_mean_size": 4.8}, "PBEsol against r²SCAN": {"on_each_member's_sign": {"agree": 2, "disagree": 0}, "on_each_pair's_order": {"agree": 1, "disagree": 0}, "mean_difference": -0.03, "mean_absolute_difference_as_percent_of_the_mean_size": 0.0, "mean_absolute_difference_in_changes_between_members_as_percent_of_their_mean_size": 4.8}}}, {"quantity": "O 1s binding energy from the vacuum level, in eV", "methods_and_checks": ["Plane-wave PAW DFT in VASP 6.6.1, as the difference of total energies with and without a core hole, corrected on a surface for the hole's periodic images. Each functional takes the same structure, which r²SCAN+rVV10 in our DFT code relaxed, mostly from a learned potential's proposal. Each element's binding energies are tied to one measured line, so the functionals' agreement on their size shows little, and it's their changes between members that test them. The runs have a frozen core, and on our test molecules r²SCAN's 2p shifts of Al, Si, P and S were on average 6 to 7% larger than all-electron PySCF's, by up to 0.6 eV, and some metals' were off by as large a share or more. A small shift whose initial- and final-state parts nearly cancel can be off by a larger one. A member with unlike atoms of an element gives the sort that its note names. Unless the quantity names an element, that atom can be of another element from one member to the next, as the one that binds comes first. Outside metals each face has its own zero, its vacuum level, so a change of binding energy between faces includes that of their potentials, and spectra wouldn't show it as it stands. Members can differ in their site and coverage, and their own records have the known errors."], "members": [{"member": "POCl3", "note": "1s of O bonded to P", "r²SCAN": 537.92, "HSE06": 537.88, "RPBE": 537.81, "PBEsol": 538.01}, {"member": "P(OMe)3", "note": "1s of O bonded to C and P", "r²SCAN": 538.22, "HSE06": 538.19, "RPBE": 538.11, "PBEsol": 538.33}, {"member": "P(OEt)3", "note": "1s of O bonded to C and P", "r²SCAN": 537.74, "HSE06": 537.71, "RPBE": 537.6, "PBEsol": 537.83}], "agreement": {"margin": 0.1, "all methods": {"on_each_member's_sign": {"agree": 3, "disagree": 0}, "on_each_pair's_order": {"agree": 3, "disagree": 0}}, "HSE06 against r²SCAN": {"on_each_member's_sign": {"agree": 3, "disagree": 0}, "on_each_pair's_order": {"agree": 3, "disagree": 0}, "mean_difference": -0.0333, "mean_absolute_difference_as_percent_of_the_mean_size": 0.0, "mean_absolute_difference_in_changes_between_members_as_percent_of_their_mean_size": 2.1}, "RPBE against r²SCAN": {"on_each_member's_sign": {"agree": 3, "disagree": 0}, "on_each_pair's_order": {"agree": 3, "disagree": 0}, "mean_difference": -0.12, "mean_absolute_difference_as_percent_of_the_mean_size": 0.0, "mean_absolute_difference_in_changes_between_members_as_percent_of_their_mean_size": 6.2}, "PBEsol against r²SCAN": {"on_each_member's_sign": {"agree": 3, "disagree": 0}, "on_each_pair's_order": {"agree": 3, "disagree": 0}, "mean_difference": 0.0967, "mean_absolute_difference_as_percent_of_the_mean_size": 0.0, "mean_absolute_difference_in_changes_between_members_as_percent_of_their_mean_size": 4.2}}}, {"quantity": "C 1s binding energy from the vacuum level, in eV", "methods_and_checks": ["Plane-wave PAW DFT in VASP 6.6.1, as the difference of total energies with and without a core hole, corrected on a surface for the hole's periodic images. Each functional takes the same structure, which r²SCAN+rVV10 in our DFT code relaxed, mostly from a learned potential's proposal. Each element's binding energies are tied to one measured line, so the functionals' agreement on their size shows little, and it's their changes between members that test them. The runs have a frozen core, and on our test molecules r²SCAN's 2p shifts of Al, Si, P and S were on average 6 to 7% larger than all-electron PySCF's, by up to 0.6 eV, and some metals' were off by as large a share or more. A small shift whose initial- and final-state parts nearly cancel can be off by a larger one. A member with unlike atoms of an element gives the sort that its note names. Unless the quantity names an element, that atom can be of another element from one member to the next, as the one that binds comes first. Outside metals each face has its own zero, its vacuum level, so a change of binding energy between faces includes that of their potentials, and spectra wouldn't show it as it stands. Members can differ in their site and coverage, and their own records have the known errors."], "members": [{"member": "PMe3", "note": "1s of C bonded to 3 H and P", "r²SCAN": 290.29, "HSE06": 290.3, "RPBE": 290.25, "PBEsol": 290.33}, {"member": "PH2(tBu)", "note": "1s of C bonded to 3 H and C", "r²SCAN": 290.52, "HSE06": 290.54, "RPBE": 290.49, "PBEsol": 290.56}, {"member": "P(OMe)3", "note": "1s of C bonded to 3 H and O", "r²SCAN": 292.33, "HSE06": 292.36, "RPBE": 292.21, "PBEsol": 292.29}, {"member": "PEt3", "note": "1s of C bonded to 3 H and C", "r²SCAN": 290.49, "HSE06": 290.5, "RPBE": 290.43, "PBEsol": 290.5}, {"member": "P(OEt)3", "note": "1s of C bonded to 3 H and C", "r²SCAN": 290.67, "HSE06": 290.67, "RPBE": 290.62, "PBEsol": 290.69}, {"member": "P(NMe2)3", "note": "1s of C bonded to 3 H and N", "r²SCAN": 291.01, "HSE06": 291.03, "RPBE": 290.92, "PBEsol": 290.99}], "agreement": {"margin": 0.1, "all methods": {"on_each_member's_sign": {"agree": 6, "disagree": 0}, "on_each_pair's_order": {"agree": 14, "disagree": 0, "too_close_to_tell": 1}}, "HSE06 against r²SCAN": {"on_each_member's_sign": {"agree": 6, "disagree": 0}, "on_each_pair's_order": {"agree": 14, "disagree": 0, "too_close_to_tell": 1}, "mean_difference": 0.015, "mean_absolute_difference_as_percent_of_the_mean_size": 0.0, "mean_absolute_difference_in_changes_between_members_as_percent_of_their_mean_size": 1.6}, "RPBE against r²SCAN": {"on_each_member's_sign": {"agree": 6, "disagree": 0}, "on_each_pair's_order": {"agree": 14, "disagree": 0, "too_close_to_tell": 1}, "mean_difference": -0.065, "mean_absolute_difference_as_percent_of_the_mean_size": 0.0, "mean_absolute_difference_in_changes_between_members_as_percent_of_their_mean_size": 5.1}, "PBEsol against r²SCAN": {"on_each_member's_sign": {"agree": 6, "disagree": 0}, "on_each_pair's_order": {"agree": 14, "disagree": 0, "too_close_to_tell": 1}, "mean_difference": 0.00833, "mean_absolute_difference_as_percent_of_the_mean_size": 0.0, "mean_absolute_difference_in_changes_between_members_as_percent_of_their_mean_size": 5.0}}}]}